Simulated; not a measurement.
{"formula": "SrNi2Ga2", "space_group": "Fddd", "property": "relaxed structure and formation energy", "method": {"name": "r²SCAN", "program": "dft", "known_error": "On alloys and other crystals with few anions or none in our tests, it missed measured formation enthalpies by 0.05 eV per atom and volumes by 1.5% on average. Its competing phases and elements may have used one too. Put on one zero, their energies agreed within 0.13 meV per atom in nine of ten, but about one magnetic run in fifty ended in another state."}, "notes": ["A learned potential took the relaxation's first steps, and DFT finished it. No distortion of lower symmetry was looked for, except any that an order of spins or orbitals brings, so the crystal may be unstable against one.", "The hull is built from a list of measured and predicted phases of these elements, in the same method. Most of those were relaxed by a learned potential and then loosely by DFT, which in a few left the potential's cell as it was.", "In our tests the cohesive energies of 22 transition metals missed by 0.4 eV per atom on average, and a compound carries its elements' errors in proportion.", "The states at the Fermi level are averaged over about 0.1 eV.", "The formation energy is relative to fcc Sr (ferromagnetic in r²SCAN, unlike the real metal; the moments lower that metal by about 8 meV per Sr atom), ferromagnetic fcc Ni and α-Ga.", "Our list of phases has no other structure of this formula, so none was compared."], "values": {"formation_energy_eV_per_atom": -0.413, "energy_above_hull_meV_per_atom": 30, "cohesive_energy_eV_per_atom": 3.77, "band_gap_eV": 0.0, "states_at_fermi_level_per_eV_per_atom": 0.52, "unenhanced_sommerfeld_coefficient_mJ_per_K2_per_mol_of_atoms": 1.23, "density_g_per_cm3": 6.13, "volume_Å3_per_atom": 18.65, "magnetic_order": "none", "dimensions_of_bonding": 3, "is_polar": false, "nearest_neighbours_Å": {"Ni–Ga": 2.35, "Sr–Ni": 3.21}, "neighbours": {"Sr": "8 Ni (4 at 3.21 and 4 at 3.44 Å) and 10 Ga (2 at 3.27, 4 at 3.47 and 4 at 3.49 Å)", "Ni": "4 Ga (2 at 2.35 and 2 at 2.36 Å), 3 Ni (1 at 2.76 and 2 at 2.99 Å) and 4 Sr (2 at 3.21 and 2 at 3.44 Å)", "Ga": "4 Ni (2 at 2.35 and 2 at 2.36 Å), 2 Ga at 3.20 Å and 5 Sr (1 at 3.27, 2 at 3.47 and 2 at 3.49 Å)"}, "lowest_mixture_of_other_formulas": [{"formula": "SrNi3Ga2", "space_group": "P6/mmm", "share_of_atoms": 0.45, "formation_energy_eV_per_atom": -0.39, "structure_is_from": "OQMD"}, {"formula": "SrNi2Ga3", "space_group": "Cmcm", "share_of_atoms": 0.3, "formation_energy_eV_per_atom": -0.506, "structure_is_by_analogy": true}, {"formula": "Sr3Ni3Ga4", "space_group": "R3m", "share_of_atoms": 0.25, "formation_energy_eV_per_atom": -0.466, "structure_is_from": "OQMD"}], "energy_above_that_mixture_meV_per_atom": 30}, "structure": {"origin_choice": 2, "cell": {"a": 5.791, "b": 10.379, "c": 12.413}, "sites": [["Sr", "8a", 0.125, 0.125, 0.125], ["Ni", "16g", 0.125, 0.125, 0.5139], ["Ga", "16f", 0.125, 0.4405, 0.125]], "relaxed_in": "r²SCAN", "before_relaxation": {"source": "a calculated one from the Alexandria database", "space_group": "Fddd", "origin_choice": 2, "cell": {"a": 5.8, "b": 10.539, "c": 12.554}, "sites": [["Sr", "8a", 0.125, 0.125, 0.125], ["Ni", "16g", 0.125, 0.125, 0.5158], ["Ga", "16f", 0.125, 0.4386, 0.125]]}}, "notes_on_the_results": {"notes": ["The relaxed crystal is itself among the listed phases, one from Alexandria.", "No lower state came from starting with parallel or opposed spins."]}, "run_times": {"relaxation_and_ground_state": ["The learned potential PET-OMat, first guess at the structure, which DFT may not use (10 atoms): 14 s on 4 vCPUs (AMD EPYC).", "r²SCAN single point, 9 runs (10 atoms): from 12 s (6×6×6 k-mesh, light settings) to 41 s (6×6×6 k-mesh, spin-polarised, light settings) on 4 vCPUs (AMD EPYC), summing to 3.7 min.", "r²SCAN single point, 3 runs (spin-polarised, light settings): from 14 s (10 atoms, 6×6×6 k-mesh) to 18 s (20 atoms, 96 k-points) on 16 vCPUs (AMD EPYC), summing to 50 s.", "r²SCAN relaxation (10 atoms, 240 k-points, 6 steps): 17 s on 16 vCPUs (AMD EPYC).", "r²SCAN single point with band energies (10 atoms, 240 k-points, bands at 230 k-points): 21 s on 16 vCPUs (AMD EPYC).", "Together these used 39 vCPU-minutes."]}}